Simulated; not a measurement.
{"film": "amorphous In–Ga–Zn oxide (In:Ga:Zn = 1:1:2)", "defect": "an oxygen vacancy", "method": "Plane-wave PAW DFT in VASP 6.6.1, with the potentials In_d, Ga_d_GW, Zn, O and H, at 450 eV, in a periodic amorphous cell of about 72 metal atoms, made self-consistent at the one k-point (¼, ¼, ¼). Each run begins with a rough one in PBEsol, which in a charged cell gives a BRMIX warning, as it starts from neutral atoms. Every run is a single point at a structure that r²SCAN relaxed in our DFT code, in a cell that a learned potential had quenched. A defect's structure is a minimum from a search about one site. It needn't be the lowest there, nor its charge the stable one. The cell has one defect for about 100 O, and a uniform background cancels any charge. Its O are matched to the perfect film's by the least movement, which also names any vacant site, and a distance from the defect is from the nearest of that site and its H. The O K edge is the absorption of X-rays by one O's 1s electron, in the dipole approximation, as the mean of three polarisations. The cell is made self-consistent, without spin, with a whole 1s electron or half of one taken from that O and from the cell, in the meta-GGA r²SCAN or LAK. With that density held, the empty levels are found at four special k-points. A line's energy is its level, plus the cost in total energy of the whole hole in the same functional, plus one constant for each method, which puts crystalline ZnO's highest peak at 537.6 eV, the median of seven published spectra, which span 1.1 eV. Lines are Gaussians, 1 eV wide at half height, and there are no vibrations or excitations of a second electron. Everything is for 528 to 548 eV. The edge is where the cross-section first reaches 0.25 Mb, the mean energy is weighted by it, and a peak is a maximum that stands out by 3% of the highest. An initial-state shift is the depth of r²SCAN's 1s level with no hole, less the mean in the perfect cell. For that, the levels of the half of the atoms that lie furthest from the defect are aligned with the perfect cell's. The O is the hydroxyl's, or at a vacancy the one within 4 Å whose level the vacancy changes most, up or down. It's compared with the O at the same site of the perfect film. A film's spectrum would be the mean over all its O. The initial-state shifts aren't corrected for the charged defect's periodic images or background. In, Ga and Zn count as bonded to O within 2.65, 2.35 and 2.5 Å, and to H within 2.45, 2.2 and 2.25, and H to O within 1.3.", "film's_making": "The film is modelled by 8 cubic, periodic and stoichiometric cells of 162 atoms, with no surface and no hydrogen of their own. A learned potential cooled each from a melt, at 30 K/ps from 1,900 to 700 K, at no pressure. Most compositions were cooled more slowly, but those like this one then tend to crystallise. r²SCAN relaxed the cells to zero pressure, though a cube keeps a shear stress of about 1 GPa, and aged them: it put a vacancy (neutral, and +2) or a proton at each O, or a hydride beside each metal atom, relaxed, undid that and relaxed again, and kept any form that was over 0.04 eV lower with no O–O or metal–metal bond. A wider search can still find lower ones. A sputtered or ALD film isn't made so, and its structure may differ.", "known_errors": "At three sites in r²SCAN with a whole hole, a 3×3×3 mesh in place of the four k-points changed the cross-section by 1% on average, and moved the edge and peaks by at most 0.1 eV, though a faint peak can come or go. No larger cell was tried, and no second code has repeated a spectrum.", "lab_check": "Six measured peaks of crystalline β-Ga₂O₃, In₂O₃ and Mg(OH)₂ were compared with our nearest ones. On the scale that we had fixed beforehand, from the highest peaks of ZnO and MgO, r²SCAN's with a whole hole were 1.0 eV off on average, or 30% of the peaks' spacing, which misses our bar of 15%. That matched different peaks of MgO, so after seeing the spectra we set the scale here on ZnO alone. On it the miss is 0.5 eV (15%) with a whole hole in either functional, which is no fresh test. Half a hole does as well on the oxides, but gives no separate first peak in the hydroxide. The heights weren't checked, and we found no measured spectrum of a film like these or of a defect.", "series": "O K edges: oxygen vacancies in amorphous In–Ga–Zn oxide (In:Ga:Zn = 1:1:2)", "cell": {"name": "cell 4, site 85", "atoms_with_no_defect": "In18 Ga18 Zn36 O90", "side_Å": 12.73, "film's_density_g/cm³": 5.67}, "charge": "+2", "metals_about_the_vacant_site_in_the_perfect_film": "GaZn2", "atoms_within_4_Å_of_the_defect_or_described_below,_by_their_numbers_in_this_cell,_xyz_in_Å": "the vacant site: 0.00 0.00 0.00; Zn 39: -0.38 -1.13 -2.07; Zn 67: 2.42 0.65 0.25; O 121: 1.46 -1.27 -2.18; O 86: 0.61 -2.33 1.67; O 154: -0.80 0.14 2.83; Ga 20: -0.93 -1.59 2.34; O 109: 2.02 2.14 1.37; O 136: -2.49 -1.55 1.39; O 146: -2.11 -1.68 -1.94; O 74: -0.30 0.42 -3.32; O 132: 2.51 1.79 -1.35; O 141: 3.36 -0.92 0.09; Zn 54: 0.52 3.42 0.85; Zn 70: -2.53 -2.57 -0.23; O 96: -1.22 3.47 0.05", "O": "atom 141", "is": "the most changed O within 4 Å", "neighbours_(and_how_many_O_each_metal_has)": "Zn at 1.83 Å (3 O), Ga at 1.85 Å (4 O), Zn at 1.95 Å (5 O)", "from_the_defect_Å": 3.48, "in_the_perfect_film": "Ga at 1.83 Å (4 O), Zn at 1.94 Å (4 O), Zn at 1.94 Å (5 O)", "moved_from_there_Å": 0.21, "initial-state_shift_in_r²SCAN_eV": -0.1, "of_which_the_change_from_the_perfect_film_eV": 0.49, "absorption_in_the_perfect_film": {"cross-section_in_Mb_at_every_0.5_eV_from_528_eV": {"r²SCAN, whole hole": "0.00 0.00 0.00 0.00 0.00 0.01 0.04 0.08 0.16 0.29 0.46 0.74 0.99 0.98 0.96 1.02 1.01 0.92 0.82 0.77 0.81 0.73 0.60 0.54 0.49 0.46 0.41 0.39 0.40 0.41 0.42 0.41 0.40 0.38 0.38 0.36 0.35 0.35 0.37 0.39 0.39", "r²SCAN, half a hole": "0.00 0.00 0.00 0.01 0.02 0.04 0.07 0.12 0.19 0.27 0.42 0.65 0.80 0.86 0.91 0.98 1.05 1.03 1.00 1.09 1.07 0.93 0.83 0.75 0.68 0.59 0.53 0.52 0.52 0.51 0.51 0.50 0.48 0.48 0.44 0.41 0.40 0.42 0.44 0.44 0.42", "LAK, whole hole": "0.00 0.00 0.00 0.00 0.00 0.01 0.04 0.09 0.18 0.31 0.50 0.80 0.99 0.92 0.92 0.99 0.97 0.88 0.78 0.75 0.79 0.70 0.57 0.51 0.47 0.44 0.39 0.37 0.39 0.40 0.40 0.40 0.39 0.39 0.39 0.35 0.34 0.34 0.37 0.38 0.37"}, "peaks_in_eV_(and_Mb)": {"r²SCAN, whole hole": "534.2 (1.01), 535.7 (1.02), 538.0 (0.81)", "r²SCAN, half a hole": "536.2 (1.06), 537.7 (1.11)", "LAK, whole hole": "534.0 (0.99), 535.7 (1.00), 538.0 (0.79), 542.6 (0.40)"}, "edge_eV": {"r²SCAN, whole hole": 532.36, "r²SCAN, half a hole": 532.41, "LAK, whole hole": 532.27}, "mean_energy_eV": {"r²SCAN, whole hole": 538.7, "r²SCAN, half a hole": 539.03, "LAK, whole hole": 538.65}}, "absorption_with_the_defect": {"cross-section_in_Mb_at_every_0.5_eV_from_528_eV": {"r²SCAN, whole hole": "0.00 0.00 0.00 0.00 0.00 0.01 0.04 0.13 0.27 0.43 0.54 0.65 0.83 0.93 0.87 0.88 0.91 0.87 0.84 0.78 0.69 0.67 0.64 0.58 0.53 0.48 0.45 0.42 0.44 0.44 0.43 0.43 0.43 0.44 0.45 0.44 0.39 0.37 0.40 0.42 0.40", "r²SCAN, half a hole": "0.00 0.00 0.00 0.00 0.01 0.03 0.07 0.16 0.29 0.40 0.50 0.62 0.78 0.84 0.86 0.91 0.92 0.93 0.95 0.95 0.95 0.91 0.82 0.75 0.67 0.62 0.56 0.56 0.56 0.53 0.53 0.52 0.52 0.53 0.54 0.49 0.43 0.44 0.48 0.47 0.46", "LAK, whole hole": "0.00 0.00 0.00 0.00 0.00 0.02 0.08 0.19 0.33 0.44 0.49 0.61 0.83 0.89 0.82 0.87 0.89 0.84 0.80 0.74 0.65 0.65 0.64 0.58 0.52 0.46 0.43 0.40 0.41 0.42 0.41 0.41 0.42 0.43 0.44 0.43 0.38 0.37 0.40 0.41 0.39"}, "peaks_in_eV_(and_Mb)": {"r²SCAN, whole hole": "534.5 (0.93), 535.9 (0.91), 545.1 (0.45)", "r²SCAN, half a hole": "537.8 (0.95), 544.9 (0.55)", "LAK, whole hole": "534.3 (0.90), 535.8 (0.90), 545.1 (0.44), 547.3 (0.42)"}, "edge_eV": {"r²SCAN, whole hole": 531.95, "r²SCAN, half a hole": 531.86, "LAK, whole hole": 531.74}, "mean_energy_eV": {"r²SCAN, whole hole": 538.89, "r²SCAN, half a hole": 539.17, "LAK, whole hole": 538.82}}, "change_from_the_perfect_film_eV": {"edge": {"r²SCAN, whole hole": -0.41, "r²SCAN, half a hole": -0.55, "LAK, whole hole": -0.54}, "mean energy": {"r²SCAN, whole hole": 0.19, "r²SCAN, half a hole": 0.14, "LAK, whole hole": 0.17}}, "run_times": ["r²SCAN ground state, with core levels and field gradients, in VASP, 2 runs (161 to 162 atoms): 636 to 676 s each on 16 vCPUs (AMD EPYC, Intel Xeon).", "r²SCAN single point with a core hole, and its absorption at that density, in VASP, 2 runs (161 to 162 atoms): 1,640 to 2,082 s each on 16 vCPUs (AMD EPYC, Intel Xeon).", "r²SCAN single point with half a core hole, and its absorption at that density, in VASP, 2 runs (161 to 162 atoms): 1,853 to 2,881 s each on 16 vCPUs (AMD EPYC, Intel Xeon).", "LAK single point with a core hole, and its absorption at that density, in VASP, 2 runs (161 to 162 atoms): 2,236 to 2,338 s each on 16 vCPUs (AMD EPYC, Intel Xeon).", "LAK ground state, with core levels and field gradients, in VASP, 2 runs (161 to 162 atoms): 774 to 802 s each on 16 vCPUs (AMD EPYC)."]}